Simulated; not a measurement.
{"material": "amorphous Tm₀.₉Ba₀.₁O₁.₄₅ on 4H-SiC", "family": "amorphous insulators on GaN and silicon carbide", "design": {"channel": "4H-SiC", "host": "Tm", "guest": "Ba", "share": 0.1, "nitrogen": 0}, "what": "one cell of amorphous Tm₀.₉Ba₀.₁O₁.₄₅", "formula": "Ba4Tm36O58", "method": "Quenched from the melt with the learned potential PET-MAD, which also gave the vibrations, and relaxed with its cell in r²SCAN (our DFT code). The gap with vibrations is from one snapshot, so its difference from the gap at rest is noisy. A gap is at Γ. It passes over one filled level for every 20 anions, and up to as many empty ones that are spread over fewer than ten atoms. The optical permittivity is from r²SCAN in VASP.", "check_against_measurements": {"summary": "Barriers for holes were compared with 18 photoemission values from three groups, mostly of simple oxides on GaN. A change of insulator within one group's values was 0.63 eV off, against 1.03 eV for predicting no change, but among the metal oxides alone it was hardly better than predicting no change. Barriers for electrons failed the same check (1.6 eV off, no better than no change), and oxynitrides, the interface's own dipole and the other properties are unchecked.", "properties": {"barrier for holes": {"bar": "missed, with an error in a change of 0.63 eV, where 0.5 was allowed and predicting no change gives 1.03", "least_change_taken_as_resolved": "0.65 eV"}}, "failed": {"barrier for electrons": "an error in a change of 1.63 eV, against a bar of 0.50 and 1.60 for predicting no change"}}, "known_limit": "Against 12 measured cases on GaN and SiC, ten of this method's conduction edges were within about 0.8 eV, as often high as low. MgO's was about 3 eV too low, and that of an oxide of Al and Ti 1.5 eV too high. So a change in the barrier for electrons between insulators was no better than predicting none. Where our DFT code holds a lanthanide's 4f shell in the core, it uses pslibrary's PAW files with an added f projector. That projector was set by agreement with VASP, so a repeat in VASP isn't wholly independent.", "caveats": ["The learned potential treated Tm as Lu. DFT has Tm with its 4f shell in the core, so the edges leave out any 4f levels.", "By our own rule, a cell is partly crystallised if its cations' strongest Bragg peak is over half a perfect crystal's. Glassy ones have 0.15 to 0.4 of it, and some lie between.", "The hybrid's gaps of these glasses can miss those of real films by about 2 eV either way. Silica's is 9.9 eV against a measured 8.9 (Afanas'ev and Stesmans, 2000), and MgO's barriers on GaN are 2.3 eV for holes and 0.1 for electrons, against a measured 1.2 and 2.8 (Supardan and colleagues, 2019)."], "quench_ps": 14.1, "partly_crystallised": false, "density_g_cm3": 8.621, "optical_permittivity_zz": 3.756, "gap_ev": {"r2scan": 4.08, "hse06": 5.031, "dielectric_dependent_pbe0": 5.912, "dielectric_dependent_pbe0_with_vibrations": 5.704}, "cations": {"Ba": {"anions_around": 6.5, "median_bond_angstrom": 2.736}, "Tm": {"anions_around": 6.0, "median_bond_angstrom": 2.228}}, "largest_force_left_ev_angstrom": 0.026, "structure_from_learned_potential": {"lattice_angstrom": [[11.308, 0.0, 0.0], [0.0, 11.308, 0.0], [0.0, 0.0, 11.308]], "sites_fractional": [["Ba", 0.6419, 0.2187, 0.4688], ["Tm", 0.1162, 0.8612, 0.2618], ["Ba", 0.6577, 0.3739, 0.8137], ["Tm", 0.8596, 0.0193, 0.2402], ["Tm", 0.5529, 0.7973, 0.5947], ["O", 0.5187, 0.9033, 0.2218], ["O", 0.4776, 0.1477, 0.3194], ["Tm", 0.4402, 0.5386, 0.2993], ["O", 0.5232, 0.7434, 0.7827], ["O", 0.7163, 0.1056, 0.1472], ["O", 0.3995, 0.0398, 0.8139], ["O", 0.2116, 0.0933, 0.0448], ["O", 0.2849, 0.3124, 0.083], ["Tm", 0.9286, 0.4991, 0.9294], ["O", 0.6757, 0.9024, 0.685], ["O", 0.4609, 0.7045, 0.4257], ["O", 0.0358, 0.4041, 0.3169], ["O", 0.7242, 0.6023, 0.3203], ["Tm", 0.1388, 0.6825, 0.7887], ["O", 0.2877, 0.2651, 0.5711], ["Tm", 0.8032, 0.9779, 0.8159], ["O", 0.9385, 0.2089, 0.1706], ["Ba", 0.955, 0.6163, 0.3746], ["O", 0.5334, 0.5407, 0.9295], ["Tm", 0.4559, 0.9752, 0.3851], ["O", 0.1568, 0.7522, 0.425], ["Tm", 0.3158, 0.1265, 0.2018], ["Tm", 0.4205, 0.581, 0.7755], ["O", 0.7553, 0.863, 0.1665], ["O", 0.468, 0.1339, 0.0672], ["O", 0.1746, 0.8684, 0.8333], ["O", 0.0185, 0.7054, 0.1923], ["O", 0.145, 0.0203, 0.5803], ["Tm", 0.2954, 0.0949, 0.6486], ["O", 0.7237, 0.3465, 0.2755], ["Tm", 0.3848, 0.7912, 0.1495], ["Tm", 0.0606, 0.8626, 0.5518], ["Tm", 0.3296, 0.1918, 0.9316], ["O", 0.9465, 0.8959, 0.4004], ["O", 0.7213, 0.7042, 0.5592], ["Tm", 0.7932, 0.9669, 0.5264], ["O", 0.5373, 0.4249, 0.4233], ["O", 0.8879, 0.3206, 0.873], ["O", 0.1902, 0.2181, 0.2997], ["Tm", 0.9486, 0.4869, 0.6472], ["Tm", 0.8307, 0.2017, 0.0088], ["Tm", 0.8204, 0.7318, 0.7147], ["Tm", 0.8837, 0.2974, 0.3433], ["O", 0.362, 0.3782, 0.8527], ["O", 0.2997, 0.485, 0.4139], ["Tm", 0.1778, 0.3421, 0.435], ["O", 0.5218, 0.2393, 0.6602], ["O", 0.6672, 0.0766, 0.8975], ["O", 0.8402, 0.1208, 0.4053], ["O", 0.3126, 0.7399, 0.6778], ["O", 0.0021, 0.6747, 0.6323], ["Tm", 0.6831, 0.4985, 0.1559], ["Tm", 0.6459, 0.7753, 0.2901], ["Tm", 0.1006, 0.9659, 0.9783], ["O", 0.2801, 0.6268, 0.9118], ["O", 0.7564, 0.1093, 0.6539], ["O", 0.0617, 0.4676, 0.0598], ["O", 0.4493, 0.978, 0.581], ["O", 0.8185, 0.5509, 0.7685], ["Tm", 0.6758, 0.5317, 0.4943], ["Tm", 0.5923, 0.9909, 0.061], ["Tm", 0.4299, 0.3885, 0.5703], ["Tm", 0.1478, 0.6372, 0.0705], ["O", 0.7869, 0.6042, 0.0379], ["O", 0.9399, 0.0567, 0.9139], ["O", 0.8253, 0.4195, 0.5103], ["O", 0.0716, 0.4949, 0.7942], ["O", 0.6369, 0.9098, 0.4336], ["O", 0.0657, 0.3531, 0.5901], ["O", 0.2071, 0.8248, 0.0915], ["O", 0.6961, 0.3359, 0.0388], ["O", 0.7754, 0.8086, 0.8967], ["Tm", 0.1032, 0.3114, 0.1538], ["Tm", 0.5859, 0.2483, 0.1731], ["Ba", 0.9868, 0.1613, 0.694], ["Tm", 0.6137, 0.7047, 0.958], ["O", 0.5496, 0.5152, 0.6491], ["O", 0.2935, 0.948, 0.2835], ["O", 0.3147, 0.6032, 0.1653], ["O", 0.014, 0.6928, 0.9344], ["O", 0.5523, 0.666, 0.1591], ["O", 0.2951, 0.5102, 0.6453], ["Tm", 0.2036, 0.371, 0.7367], ["Tm", 0.3631, 0.8542, 0.8347], ["O", 0.4766, 0.8433, 0.9928], ["Tm", 0.3782, 0.4706, 0.0258], ["Tm", 0.5701, 0.069, 0.7238], ["Tm", 0.8871, 0.7689, 0.0628], ["Tm", 0.2921, 0.6549, 0.509], ["O", 0.9918, 0.9373, 0.1351], ["O", 0.9118, 0.9031, 0.6667], ["O", 0.1986, 0.1885, 0.7907], ["O", 0.5019, 0.422, 0.1658]]}, "structure_after_r2scan": {"lattice_angstrom": [[11.411, -0.022, -0.017], [-0.022, 11.301, 0.054], [-0.017, 0.054, 11.292]], "sites_fractional": [["Ba", 0.6401, 0.2176, 0.4681], ["Tm", 0.1166, 0.8614, 0.26], ["Ba", 0.656, 0.3767, 0.8156], ["Tm", 0.8615, 0.02, 0.2391], ["Tm", 0.5513, 0.7956, 0.5982], ["O", 0.5205, 0.9037, 0.2218], ["O", 0.4767, 0.1463, 0.3194], ["Tm", 0.4416, 0.5389, 0.2995], ["O", 0.5234, 0.7445, 0.7874], ["O", 0.7159, 0.1056, 0.1466], ["O", 0.4008, 0.0411, 0.8155], ["O", 0.2142, 0.0897, 0.0439], ["O", 0.2841, 0.3097, 0.0834], ["Tm", 0.9269, 0.4984, 0.9306], ["O", 0.6751, 0.9008, 0.6851], ["O", 0.4592, 0.7083, 0.4203], ["O", 0.0367, 0.402, 0.3159], ["O", 0.7263, 0.602, 0.3206], ["Tm", 0.1384, 0.6814, 0.7878], ["O", 0.2877, 0.2651, 0.5742], ["Tm", 0.8028, 0.9784, 0.8149], ["O", 0.937, 0.2069, 0.1708], ["Ba", 0.9563, 0.6143, 0.3736], ["O", 0.5329, 0.5417, 0.9325], ["Tm", 0.4563, 0.972, 0.3856], ["O", 0.1552, 0.7528, 0.4246], ["Tm", 0.317, 0.1279, 0.2017], ["Tm", 0.4198, 0.582, 0.7766], ["O", 0.7562, 0.8629, 0.1654], ["O", 0.4691, 0.1355, 0.0672], ["O", 0.1763, 0.8686, 0.8282], ["O", 0.0203, 0.7053, 0.1918], ["O", 0.1416, 0.0225, 0.5795], ["Tm", 0.2924, 0.0931, 0.6499], ["O", 0.723, 0.3467, 0.2774], ["Tm", 0.3848, 0.7924, 0.1524], ["Tm", 0.058, 0.8632, 0.5505], ["Tm", 0.3308, 0.1913, 0.9308], ["O", 0.946, 0.8984, 0.3983], ["O", 0.7201, 0.7058, 0.5576], ["Tm", 0.7918, 0.9668, 0.5255], ["O", 0.5385, 0.4258, 0.424], ["O", 0.8863, 0.3213, 0.8697], ["O", 0.1909, 0.2171, 0.2999], ["Tm", 0.9475, 0.4855, 0.6492], ["Tm", 0.8296, 0.2005, 0.0074], ["Tm", 0.819, 0.7318, 0.7141], ["Tm", 0.8825, 0.298, 0.3458], ["O", 0.3624, 0.3776, 0.8525], ["O", 0.3022, 0.485, 0.4159], ["Tm", 0.1787, 0.3414, 0.4353], ["O", 0.5254, 0.2425, 0.6596], ["O", 0.6685, 0.0775, 0.8971], ["O", 0.838, 0.1208, 0.4048], ["O", 0.3199, 0.7411, 0.6756], ["O", 0.0011, 0.674, 0.6317], ["Tm", 0.682, 0.4995, 0.1566], ["Tm", 0.6477, 0.7764, 0.292], ["Tm", 0.102, 0.965, 0.976], ["O", 0.2784, 0.6256, 0.911], ["O", 0.7559, 0.1083, 0.6536], ["O", 0.0607, 0.4666, 0.0598], ["O", 0.4504, 0.9775, 0.5838], ["O", 0.8179, 0.5508, 0.7681], ["Tm", 0.6777, 0.5313, 0.4945], ["Tm", 0.5916, 0.9922, 0.0606], ["Tm", 0.4297, 0.3906, 0.571], ["Tm", 0.1485, 0.6365, 0.0709], ["O", 0.7888, 0.6033, 0.0387], ["O", 0.9396, 0.0577, 0.9135], ["O", 0.8264, 0.419, 0.5094], ["O", 0.0699, 0.4944, 0.7955], ["O", 0.6361, 0.9115, 0.4339], ["O", 0.066, 0.353, 0.5901], ["O", 0.2074, 0.8241, 0.0899], ["O", 0.6982, 0.3371, 0.0397], ["O", 0.7753, 0.8073, 0.8965], ["Tm", 0.102, 0.3087, 0.1538], ["Tm", 0.5875, 0.2484, 0.1738], ["Ba", 0.986, 0.1609, 0.6942], ["Tm", 0.6124, 0.7063, 0.9608], ["O", 0.5468, 0.5217, 0.6471], ["O", 0.2955, 0.9451, 0.2809], ["O", 0.3147, 0.6017, 0.1645], ["O", 0.0153, 0.6931, 0.9338], ["O", 0.5537, 0.666, 0.1608], ["O", 0.2925, 0.512, 0.6474], ["Tm", 0.202, 0.3713, 0.7376], ["Tm", 0.3638, 0.8544, 0.8359], ["O", 0.4758, 0.8436, 0.9946], ["Tm", 0.3771, 0.469, 0.0271], ["Tm", 0.5704, 0.07, 0.7227], ["Tm", 0.887, 0.7683, 0.0622], ["Tm", 0.2927, 0.657, 0.5077], ["O", 0.9921, 0.936, 0.1331], ["O", 0.9111, 0.9027, 0.6655], ["O", 0.1986, 0.1864, 0.7913], ["O", 0.5019, 0.4209, 0.1658]]}, "run_times": ["r²SCAN and HSE06 on the channel's crystal in our DFT code (8 atoms): 8 s on 16 vCPUs (Intel Xeon).", "melt, quench and vibrations of the glass with PET-MAD, 6 runs (98 atoms): 1,372 to 1,481 s each on 4 vCPUs (AMD EPYC).", "r²SCAN relaxation of the glass in our DFT code, 6 runs (98 atoms): 196 to 450 s each on 16 vCPUs (AMD EPYC).", "levels of the glass in our DFT code, once with HSE06 and twice with dielectric-dependent PBE0, 6 runs (98 atoms): 214 to 361 s each on 16 vCPUs (AMD EPYC).", "melt and quench of the insulator on the channel with PET-MAD, 10 runs (273 atoms): 644 to 1,509 s each on 16 vCPUs (AMD EPYC, Intel Xeon).", "r²SCAN relaxation of the stack in our DFT code, 10 runs (369 atoms): 241 to 536 s each on 16 vCPUs (AMD EPYC)."]}